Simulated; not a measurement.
{"material": "amorphous SiO₂/largely crystalline HfO₂ with an oxide layer of 75% Sm and 25% Ta", "family": "dipole layers between amorphous silica and largely crystalline hafnia", "design": {"dopant": "Sm", "codopant": "Ta", "share": 25}, "added_cations_1e14_per_cm2": {"Sm": 5.44, "Ta": 1.81}, "method": "Learned potentials made this structure. NEP89 quenched the two films, and PET-MAD relaxed them, and then, with every mass set to 25 u, melted the middle of the stack at 5000 K, held it at 3200 K for 4.5 ps, cooled it to 1400 K in 9 ps and then to 100 K, and relaxed it. r²SCAN in our DFT code at 500 eV (PAW, Γ point, dipole correction) then relaxed it for up to 12 steps, towards 0.12 eV/Å. Atoms tagged 0 stayed where the potentials put them, and those tagged 2 moved as one body. The undoped stacks' and crystalline oxides' values were calculated beforehand in our DFT code, with the same PAW files. A threshold shift is the vacuum step of a blank, which is the same stack with a layer of HfO₂, less this stack's. The learned potential is poor for open 4f shells, so it melted Y in place of Sm, and only the DFT relaxation tells the two apart. There Sm is trivalent, with its 4f electrons held in the core, so their levels are left out of the gap.", "check_against_measurements": "This method missed its check: for six elements, differences between mean shifts were 0.32 V off, where 0.25 was allowed and predicting no change gives 0.44. That supports a large change's direction, and not its size. The other quantities are unchecked. No measured shift was compared for Sm.", "limits": "There is no silicon channel, gate metal or fixed charge, and the layer was put at the interface by hand. The potentials have no explicit long-range electrostatics. PET-MAD's energies favour large dipoles more than r²SCAN's do, so it probably exaggerates differences between layers. The slab's free faces can set its gap. The melt's height is fixed by an assumed volume for each oxide, which the added thickness mostly repeats.", "note": "This is one small glass. Its step scatters from glass to glass by 0.6 to 1.2 V, depending on the layer, so only the mean of many is a prediction. A state's shares are as our DFT code divides it among the atoms, and another division would give other shares.", "caution": "Some of these results are doubtful; see the notes after them.", "zero_of_the_shifts": "The blank only adds HfO₂ to HfO₂, which should shift nothing, yet its vacuum step lies 0.26 ± 0.05 V from that of the stack with no layer, for an unknown cause. So the zero of these shifts is unsure by about that much, and those from the blank were mostly more negative than the measured ones.", "threshold_shift_of_all_cells_V": {"mean": -0.351, "standard_error": 0.07, "cells": 128, "mean_from_the_stack_with_no_layer": -0.087}, "r2SCAN": {"vacuum_step_hafnia_less_silica_eV": -1.273, "slab_gap_eV": 4.102, "highest_filled_state_shares": {"O": 0.95, "Si": 0.01, "Hf": 0.03, "Sm": 0.01, "Ta": 0.0}, "lowest_empty_state_shares": {"O": 0.37, "Si": 0.0, "Hf": 0.13, "Sm": 0.07, "Ta": 0.42}, "threshold_shift_V": -0.227, "largest_force_left_eV_per_angstrom": 0.084, "dopants": {"Sm": {"effective_coordination_number": 5.71, "oxygen_bond_angstrom": 2.324, "share_of_its_oxygens_on_Si": 0.37, "share_of_its_oxygens_on_Hf": 0.63}, "Ta": {"effective_coordination_number": 5.28, "oxygen_bond_angstrom": 1.966, "share_of_its_oxygens_on_Si": 0.2, "share_of_its_oxygens_on_Hf": 0.5}}, "Si_O_Si_bridges": 41, "oxygens_on_one_Si": 14, "O_O_bonds": 0}, "structure_from_the_learned_potentials": {"cell_angstrom": [10.5, 10.5, 30.0], "elements": "O Si O O O O Si O O O Si O O O Si O O Si O Si O Si O O O Si O Si Si O Si Si O O O O Si O O O O O Si O O O O O Si Si Si Si O O O O O O O O Si O O Si Si Si O O Si O Si O O Hf O Hf Hf Hf Hf O Hf O Hf Hf O O Hf O Hf O Hf O Hf O O Hf O O O Hf O Hf O O O O O O O O O O Hf O O O O O O O O O O O Hf Hf Hf O Hf O O Hf O O O O Hf O Hf O Hf O O O Sm Sm O Sm O O Sm O Ta O O O O Sm Ta O O O O O O Sm", "tags": "0101000010011010010001010111010000100011110111101101010110111110100100111122112212211212121122221111122122211221212221111222122111121211122221211111111111111111111111", "positions_angstrom": [[2.121, 7.28, 5.497], [6.74, 8.658, 10.17], [10.264, 1.556, 8.232], [5.224, 9.858, 15.237], [2.691, 8.242, 7.987], [8.355, 8.876, 7.052], [4.831, 10.38, 6.381], [0.05, 10.174, 6.272], [7.416, 1.321, 17.352], [6.27, 8.581, 8.62], [0.687, 0.964, 7.009], [1.839, 9.537, 11.633], [1.584, 2.43, 9.991], [10.127, 7.461, 5.868], [1.223, 8.008, 11.646], [0.096, 8.623, 8.284], [5.405, 4.219, 6.647], [5.419, 5.855, 10.464], [1.073, 3.748, 7.837], [0.381, 2.865, 8.992], [3.674, 9.359, 5.803], [9.192, 2.654, 11.307], [3.021, 3.514, 5.974], [6.218, 7.242, 10.761], [0.8, 4.905, 5.513], [6.967, 4.45, 12.721], [7.547, 5.828, 13.263], [3.841, 9.737, 14.416], [0.868, 6.426, 6.081], [6.063, 4.662, 11.348], [1.425, 3.586, 6.262], [3.498, 0.993, 8.604], [4.831, 1.484, 5.907], [4.603, 10.494, 7.973], [8.34, 8.984, 10.493], [6.742, 6.724, 6.89], [9.913, 8.779, 6.822], [4.023, 2.496, 8.206], [3.48, 0.529, 10.172], [2.063, 4.26, 11.748], [8.298, 10.185, 13.036], [6.139, 3.585, 13.84], [6.857, 8.356, 7.134], [3.903, 5.998, 11.017], [2.062, 6.894, 12.587], [9.673, 3.422, 9.925], [7.805, 7.446, 16.974], [1.055, 6.288, 7.7], [2.936, 5.556, 12.217], [4.47, 6.824, 19.04], [1.317, 7.613, 8.59], [8.796, 0.344, 14.463], [0.813, 2.128, 5.859], [10.256, 7.914, 12.201], [2.126, 0.716, 7.751], [4.082, 10.095, 12.788], [2.642, 1.703, 12.28], [6.137, 9.443, 6.138], [8.537, 1.214, 10.947], [1.428, 7.371, 10.16], [3.034, 0.141, 11.682], [8.231, 3.552, 12.183], [3.54, 5.088, 13.639], [5.452, 5.758, 7.26], [7.945, 10.288, 11.455], [3.242, 7.932, 6.469], [4.287, 6.706, 6.654], [6.338, 10.015, 11.057], [4.372, 2.923, 6.663], [5.309, 5.519, 8.867], [1.576, 2.747, 11.574], [10.428, 0.596, 14.462], [7.842, 9.868, 20.851], [0.016, 4.089, 15.906], [2.508, 3.423, 22.482], [4.258, 4.837, 22.967], [7.842, 6.016, 18.408], [7.124, 2.919, 16.147], [4.258, 10.084, 22.981], [6.013, 5.949, 22.687], [6.044, 8.776, 20.352], [9.507, 3.419, 22.486], [0.758, 4.834, 22.967], [0.874, 5.756, 18.904], [2.221, 3.041, 15.506], [2.508, 0.697, 22.685], [9.55, 8.437, 20.288], [4.257, 8.71, 24.453], [9.274, 3.538, 20.379], [7.754, 3.461, 24.44], [2.462, 8.332, 20.445], [9.927, 7.269, 18.44], [9.509, 2.168, 24.069], [2.507, 8.671, 22.497], [4.255, 3.465, 24.438], [0.759, 10.082, 22.981], [2.523, 9.477, 18.895], [6.18, 10.259, 18.903], [9.769, 1.827, 19.557], [6.01, 3.867, 19.916], [7.675, 7.451, 19.906], [7.76, 4.835, 22.971], [0.758, 6.269, 24.498], [5.642, 5.718, 18.935], [4.259, 1.026, 24.498], [6.005, 3.424, 22.483], [6.006, 8.672, 22.498], [4.426, 7.388, 20.597], [7.7, 4.822, 20.757], [0.759, 1.024, 24.499], [0.761, 3.463, 24.438], [4.335, 9.913, 20.866], [2.509, 7.416, 24.077], [9.525, 4.797, 18.81], [7.764, 6.268, 24.501], [9.508, 0.692, 22.69], [6.01, 0.697, 22.687], [0.775, 7.173, 20.482], [0.878, 5.575, 16.879], [7.987, 1.684, 14.794], [7.364, 2.352, 20.267], [9.51, 5.947, 22.683], [9.506, 8.668, 22.496], [4.258, 6.27, 24.497], [7.977, 0.802, 19.18], [7.757, 10.082, 22.983], [6.009, 2.172, 24.068], [2.408, 1.519, 20.155], [2.645, 3.397, 20.37], [2.932, 0.593, 14.782], [0.749, 9.96, 16.778], [2.509, 2.173, 24.067], [0.773, 4.393, 20.732], [2.507, 5.949, 22.682], [8.58, 4.319, 15.894], [2.048, 3.978, 18.527], [9.733, 8.491, 16.761], [7.759, 1.023, 24.503], [9.51, 7.415, 24.077], [0.759, 8.71, 24.453], [6.01, 7.418, 24.078], [4.269, 4.482, 20.875], [7.754, 8.709, 24.454], [0.465, 5.031, 14.242], [9.5, 6.55, 13.631], [6.499, 9.322, 16.776], [9.345, 9.752, 18.679], [4.07, 2.94, 14.066], [7.058, 4.042, 18.05], [2.568, 1.363, 17.419], [4.038, 0.558, 18.978], [4.974, 2.752, 16.126], [1.301, 0.984, 15.791], [0.036, 7.57, 15.29], [3.094, 8.371, 14.768], [0.1, 2.188, 16.664], [5.17, 8.108, 18.315], [0.878, 0.495, 18.88], [3.378, 3.395, 17.115], [4.429, 2.858, 18.874], [3.576, 5.104, 16.533], [0.677, 9.722, 20.805], [0.094, 2.467, 12.146], [2.848, 6.644, 18.893], [8.472, 9.694, 15.628], [2.201, 6.445, 15.12]]}, "structure_after_r2SCAN": {"cell_angstrom": [10.5, 10.5, 30.0], "elements": "O Si O O O O Si O O O Si O O O Si O O Si O Si O Si O O O Si O Si Si O Si Si O O O O Si O O O O O Si O O O O O Si Si Si Si O O O O O O O O Si O O Si Si Si O O Si O Si O O Hf O Hf Hf Hf Hf O Hf O Hf Hf O O Hf O Hf O Hf O Hf O O Hf O O O Hf O Hf O O O O O O O O O O Hf O O O O O O O O O O O Hf Hf Hf O Hf O O Hf O O O O Hf O Hf O Hf O O O Sm Sm O Sm O O Sm O Ta O O O O Sm Ta O O O O O O Sm", "tags": "0101000010011010010001010111010000100011110111101101010110111110100100111122112212211212121122221111122122211221212221111222122111121211122221211111111111111111111111", "positions_angstrom": [[2.121, 7.28, 5.497], [6.714, 8.686, 10.172], [10.264, 1.556, 8.232], [5.268, 10.166, 15.11], [2.691, 8.242, 7.987], [8.355, 8.876, 7.052], [4.831, 10.38, 6.381], [0.05, 10.174, 6.272], [7.352, 1.427, 17.276], [6.27, 8.581, 8.62], [0.687, 0.964, 7.009], [1.819, 9.559, 11.62], [1.567, 2.438, 9.991], [10.127, 7.461, 5.868], [1.196, 8.037, 11.626], [0.096, 8.623, 8.284], [5.405, 4.219, 6.647], [5.373, 5.884, 10.455], [1.073, 3.748, 7.837], [0.381, 2.865, 8.992], [3.674, 9.359, 5.803], [9.123, 2.761, 11.26], [3.021, 3.514, 5.974], [6.182, 7.268, 10.76], [0.8, 4.905, 5.513], [6.914, 4.537, 12.714], [7.35, 5.955, 13.265], [3.88, 9.902, 14.35], [0.868, 6.426, 6.081], [5.977, 4.674, 11.354], [1.425, 3.586, 6.262], [3.498, 0.993, 8.604], [4.831, 1.484, 5.907], [4.603, 10.494, 7.973], [8.309, 9.076, 10.457], [6.742, 6.724, 6.89], [9.913, 8.779, 6.822], [4.023, 2.496, 8.206], [3.47, 0.557, 10.162], [1.986, 4.297, 11.736], [8.3, 10.301, 12.964], [6.203, 3.601, 13.849], [6.857, 8.356, 7.134], [3.838, 6.019, 10.95], [2.044, 6.936, 12.569], [9.661, 3.478, 9.875], [7.857, 7.516, 16.838], [1.055, 6.288, 7.7], [2.893, 5.586, 12.173], [4.438, 6.945, 18.95], [1.317, 7.613, 8.59], [8.831, 0.463, 14.374], [0.813, 2.128, 5.859], [10.22, 7.967, 12.148], [2.126, 0.716, 7.751], [4.087, 10.204, 12.72], [2.546, 1.72, 12.245], [6.137, 9.443, 6.138], [8.376, 1.36, 10.905], [1.418, 7.375, 10.157], [2.982, 0.184, 11.652], [8.253, 3.766, 12.13], [3.559, 5.125, 13.561], [5.452, 5.758, 7.26], [7.884, 10.385, 11.402], [3.242, 7.932, 6.469], [4.287, 6.706, 6.654], [6.284, 10.044, 11.04], [4.372, 2.923, 6.663], [5.309, 5.519, 8.867], [1.5, 2.782, 11.563], [10.459, 0.729, 14.333], [7.828, 10.005, 20.785], [0.003, 4.178, 15.885], [2.475, 3.57, 22.405], [4.225, 4.984, 22.891], [7.815, 6.12, 18.292], [7.106, 3.039, 16.057], [4.225, 10.231, 22.904], [5.98, 6.096, 22.611], [6.034, 8.866, 20.294], [9.474, 3.566, 22.409], [0.725, 4.982, 22.891], [0.848, 5.879, 18.859], [2.202, 3.178, 15.452], [2.475, 0.844, 22.608], [9.542, 8.58, 20.201], [4.224, 8.858, 24.376], [9.225, 3.693, 20.317], [7.721, 3.609, 24.364], [2.443, 8.452, 20.379], [9.961, 7.424, 18.378], [9.476, 2.316, 23.993], [2.474, 8.818, 22.421], [4.222, 3.612, 24.362], [0.726, 10.23, 22.904], [2.477, 9.549, 18.805], [6.215, 10.324, 18.857], [9.692, 1.987, 19.514], [5.965, 4.021, 19.839], [7.664, 7.593, 19.78], [7.727, 4.982, 22.894], [0.725, 6.416, 24.422], [5.642, 5.866, 18.85], [4.226, 1.173, 24.421], [5.972, 3.572, 22.407], [5.973, 8.819, 22.421], [4.414, 7.492, 20.514], [7.655, 4.968, 20.681], [0.726, 1.172, 24.423], [0.728, 3.61, 24.362], [4.304, 10.006, 20.79], [2.476, 7.563, 24.0], [9.487, 4.935, 18.737], [7.731, 6.416, 24.424], [9.475, 0.839, 22.613], [5.977, 0.844, 22.61], [0.746, 7.298, 20.442], [0.845, 5.678, 16.836], [8.054, 1.808, 14.74], [7.29, 2.497, 20.164], [9.476, 6.094, 22.606], [9.473, 8.816, 22.42], [4.225, 6.417, 24.42], [7.94, 0.937, 19.117], [7.724, 10.23, 22.906], [5.976, 2.32, 23.992], [2.438, 1.654, 20.104], [2.626, 3.529, 20.298], [2.936, 0.735, 14.691], [0.776, 10.065, 16.646], [2.476, 2.32, 23.99], [0.736, 4.528, 20.656], [2.474, 6.096, 22.606], [8.569, 4.461, 15.846], [1.989, 4.066, 18.452], [9.766, 8.597, 16.688], [7.726, 1.171, 24.426], [9.477, 7.562, 24.0], [0.726, 8.857, 24.376], [5.977, 7.565, 24.002], [4.236, 4.642, 20.799], [7.721, 8.856, 24.378], [0.449, 5.06, 14.205], [9.411, 6.587, 13.626], [6.533, 9.455, 16.68], [9.296, 9.887, 18.57], [4.062, 2.912, 13.971], [7.017, 4.162, 17.948], [2.57, 1.491, 17.297], [4.065, 0.643, 18.826], [4.961, 2.849, 16.099], [1.29, 1.098, 15.689], [0.093, 7.675, 15.242], [3.195, 8.528, 14.739], [0.08, 2.258, 16.615], [5.099, 8.239, 18.213], [0.845, 0.691, 18.773], [3.368, 3.521, 17.064], [4.387, 3.023, 18.808], [3.627, 5.241, 16.542], [0.644, 9.858, 20.73], [0.009, 2.498, 12.097], [2.814, 6.746, 18.834], [8.547, 9.8, 15.518], [2.253, 6.548, 15.101]]}, "notes_on_the_results": {"known_limit": "Where our DFT code holds a lanthanide's 4f shell in the core, it uses pslibrary's PAW files with an added f projector. That projector was set by agreement with VASP, so a repeat in VASP isn't wholly independent. "}, "run_times": ["melt and quench of 2 cells with the learned potential PET-MAD, 64 runs (166 atoms): 3,091 to 5,809 s each on 4 vCPUs (AMD EPYC, Intel Xeon).", "r²SCAN relaxation in our DFT code, 128 runs (166 atoms): 147 to 1,119 s each on 16 vCPUs (AMD EPYC, Intel Xeon).", "HSE06 single point in our DFT code, 4 runs (166 atoms): 480 to 665 s each on 16 vCPUs (AMD EPYC)."]}